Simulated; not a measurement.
{"formula": "K2HfI2Br4", "space_group": "I4/mmm", "property": "spin–orbit splittings at the band edges", "method": {"name": "r²SCAN with spin–orbit coupling", "program": "dft", "known_error": "In our tests on 11 semiconductors with no atom heavier than tellurium, r²SCAN's split-off energies were typically 5% under the measured ones (in Carrier and Wei, arXiv:cond-mat/0403409), while its gaps are usually too narrow, and its spin splittings have had only one test against measurement (Sakano et al., arXiv:1205.3005)."}, "notes": ["The bands, and so the gap, were made self-consistent with spin–orbit coupling, with no atom moved.", "The crystal has an inversion, which with time reversal keeps every level twofold, so no band's spins are split.", "The remaining notes are on the crystal's structure and ground state.", "The gap of a halide in r²SCAN+rVV10 is typically 25 to 35% too narrow, by our tests.", "With spin–orbit coupling a gap in r²SCAN+rVV10 is usually too narrow, so it needn't be nearer the real one than the gap without."], "caution": "Some of these results are doubtful; see the notes after them.", "values": {"r²SCAN_gap_without_the_coupling_eV": 3.01, "r²SCAN_gap_with_the_coupling_eV": 2.73, "valence_top_at": "Γ", "conduction_bottom_at": "Γ", "valence_spin_splitting_meV": 0, "valence_spin_splitting_coefficient_α_eV_Å": 0, "conduction_split_off_energy_eV": 0.29, "conduction_spin_splitting_meV": 0, "conduction_spin_splitting_coefficient_α_eV_Å": 0}, "structure": {"cell": {"a": 7.452, "c": 11.371}, "sites": [["K", "4d", 0, 0.5, 0.25], ["Hf", "2a", 0, 0, 0], ["I", "4e", 0, 0, 0.252], ["Br", "8h", 0.2456, 0.2456, 0]], "relaxed_in": "r²SCAN+rVV10", "starting_structure": "a calculated one from the Alexandria database"}, "ground_state": {"method": "r²SCAN+rVV10", "program": "dft", "energy_above_hull_meV_per_atom": 26, "magnetic_order": "none"}, "notes_on_the_results": {"notes": ["Without the coupling, the valence edge at Γ has three levels within 85 meV. With it, the second pair of levels there lies 77 meV lower than the first, and the third 285 meV lower. The closest fit to one threefold level has a split-off energy of 236 meV. That doesn't count as a value, since without the coupling another level lies only 142 meV beyond them, and may be among those pairs.", "Without the coupling, the conduction edge at Γ has three levels within 241 meV. With it, the second pair of levels there lies 102 meV higher than the first, and the third 414 meV higher. That fits one threefold level which the crystal field has split, with a split-off energy of 286 meV, though the levels' orbitals weren't examined."]}, "run_times": {"this_property": ["r²SCAN single point, 2 runs (9 atoms): 5 s (3×3×3 k-mesh) and 12 s (5×5×5 k-mesh) on 4 vCPUs (Intel Xeon).", "r²SCAN single point with band energies, 2 runs (9 atoms, 3×3×3 k-mesh): 6 s (bands at 3 k-points) and 21 s (bands at 42 k-points) on 4 vCPUs (Intel Xeon).", "r²SCAN+SOC single point with band energies (9 atoms, 3×3×3 k-mesh, with a search for the band edges over many further k-points): 6 s on 16 vCPUs (Intel Xeon).", "Together these used 4.5 vCPU-minutes."]}}